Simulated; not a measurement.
{"formula": "Zr3TiN4", "space_group": "Pm-3m", "property": "dilute substitutional solute", "of": {"solute": "Cu"}, "method": {"name": "r²SCAN supercell, relaxed in a fixed cell and corrected for its strain", "program": "dft", "known_error": "In pure non-magnetic metals, plain r²SCAN missed 22 measured heats of solution by 0.13 eV on average and up to 0.5, 32 changes of volume by 0.6 Å³ and up to 3.8, with transition metals' the worst, and 18 bindings with a vacancy by 0.07 eV and up to 0.2, and all three heats at saturation were 0.3 to 0.7 eV too high; no compound was checked; no magnet was checked in this functional."}, "notes": ["Those differ slightly, which adds to the error of any difference between the runs, and can by itself fail a check.", "One atom of Cu took the place of one of Ti or Zr or N in an antiferromagnetic supercell of 96 atoms that repeats every 10.1 Å, and the atoms were relaxed in the fixed cell. Each of six unlike sites was calculated.", "No site between the atoms was calculated. Each relaxation kept its starting symmetry, so a lower form with less would have been missed. Zero-point motion and the entropy of vibrations are left out.", "An element's sites are numbered in the order in which the structure lists them."], "caution": "Some of these results are doubtful; see the notes after them.", "values": {"heat_of_solution_from_its_element_eV": null, "heat_of_solution_at_saturation_eV": null, "change_of_volume_Å3_per_solute_atom": null}, "structure": {"cell": {"a": 4.517}, "sites": [["Zr", "3c", 0, 0.5, 0.5], ["Ti", "1a", 0, 0, 0], ["N", "1b", 0.5, 0.5, 0.5], ["N", "3d", 0.5, 0, 0]], "relaxed_in": "r²SCAN", "starting_structure": "an ordered model of a disordered alloy, made by putting other elements into a structure from the Materials Project or the Crystallography Open Database and relaxing it with the learned potential PET-OMat"}, "ground_state": {"method": "r²SCAN", "program": "dft", "energy_above_hull_meV_per_atom": 63, "magnetic_order": "antiferromagnetic", "kind_of_order_is_decided_in_this_method": false}, "notes_on_the_results": {"notes": ["With the Cu on Ti, a check fails. It changes the moments of atoms over 5.1 Å away by up to 0.5 μB, so the supercell has left the crystal's magnetic state. So the numbers below are only as calculated, and none counts as a value.", "Its heat of solution on Ti is 0.35 eV, counted from fcc Cu (space group Fm-3m). That is for the growth of the host that favours the solute most, with a chemical potential, counted from the element at 0 K, of −2.86 eV for Ti, in equilibrium with N₂ gas at 1000 K and 1 bar and solid ZrN from our own calculations. It would be 1.42 eV on Zr, 1.44 eV on Zr, 2.64 eV on N2, 2.65 eV on N2 and 4.03 eV on N1, in the growth that favours each. So those differences aren't site preferences. In a growth in which the host is poorest in Ti, the Cu prefers the site of Ti to that of Zr by 1.06 eV. In a growth in which the host is poorest in Zr, the Cu prefers the site of Ti to that of Zr by 1.06 eV. In a growth in which the host is poorest in N, the Cu prefers the site of Ti to that of N2 by 0.40 eV. None of the compounds of Cu that were calculated would form first in that growth, so the heat at saturation is the same. The higher that is, the less dissolves. The host lies 63 meV per atom above its competing phases, which set the chemical potentials. Its own atoms' are on average that much higher, and one element's may be several times that, which would shift the heats.", "Relaxing moves the nearest atoms: 6 N by 0.11 Å outwards on average. By the cell's stress and the host's bulk modulus, each atom of Cu would swell the crystal by 0.8 Å³, or 7% of a mean atom's volume. The Cu has next to no moment.", "With the Cu on N2, a check fails. It changes the moments of atoms over 5.1 Å away by up to 0.4 μB, so the supercell has left the crystal's magnetic state. With the Cu on N2, a check fails. It changes the moments of atoms over 5.1 Å away by up to 0.5 μB, so the supercell has left the crystal's magnetic state. That bears on no value, but does on any figure above for that site or pair.", "The remaining notes are on the crystal's structure and ground state.", "The magnetic order is undecided, since the lowest states are too close to rank with confidence. Only some starts reach its moments, and DFT often gives such a metal moments that the real one lacks, so this one's may not be real."]}, "run_times": {"this_property": ["Choice of a supercell: 2 s on 16 vCPUs (Intel Xeon).", "r²SCAN single point, 19 runs (spin-polarised): from 45 s (16 atoms, 864 k-points) to 10 min (96 atoms, 144 k-points) on 16 vCPUs (AMD EPYC), summing to 81 min.", "r²SCAN single point (96 atoms, 144 k-points, spin-polarised): 12 min on 32 vCPUs (AMD EPYC).", "r²SCAN relaxation in a fixed cell, 11 runs (96 atoms, 18 k-points, spin-polarised): from 2.5 min to 8.6 min (both of those: 6 steps) on 16 vCPUs, summing to 53 min.", "r²SCAN single point (96 atoms, 144 k-points, spin-polarised): 4.7 h on 32 vCPUs (AMD EPYC).", "r²SCAN relaxation in a fixed cell (96 atoms, 18 k-points, spin-polarised, 5 steps): 33 min on 16 vCPUs (AMD EPYC).", "Together these used 203 vCPU-hours.", "Its runs, timed or not, include those on the perfect crystal, but not any shared ones behind its elements' energies and its competing phases."]}}